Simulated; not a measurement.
{"formula": "Nb4NiRh4", "space_group": "I4/mmm", "property": "Bader charges", "method": {"name": "r²SCAN, with Bader's analysis of the density", "program": "our DFT code", "known_error": "In our tests on over 100 crystals, our DFT code's and VASP's mean charges of an element differed by 0.01 e in the median, and by about 0.3 e at most, in perchlorates, where our DFT code's match a calculation with all the electrons."}, "notes": ["A Bader charge is not an oxidation state: in a salt it's usually smaller, and in an alloy it also counts how the atoms share the space.", "Our own script averages the atoms' charges, and gives any maximum of the density on a bond between two like atoms of a non-metal or metalloid to those atoms.", "Electrons between the atoms, as in an electride, count as an atom's unless the density has a maximum there."], "structure": {"cell": {"a": 8.518, "c": 3.764}, "sites": [["Nb", "8i", 0.3136, 0, 0], ["Ni", "2a", 0, 0, 0], ["Rh", "8h", 0.339, 0.339, 0]], "relaxed_in": "r²SCAN", "starting_structure": "a calculated one from the Alexandria database"}, "values": {"mean_charges_e": {"Nb": 0.93, "Ni": -0.24, "Rh": -0.87}, "mean_basin_volumes_Å3": {"Nb": 14.3, "Ni": 11.8, "Rh": 16.8}}, "ground_state": {"method": "r²SCAN", "program": "our DFT code", "energy_above_hull_meV_per_atom": 53, "magnetic_order": "none"}, "run_times": {"this_property": ["Our DFT code, r²SCAN single point with Bader charges (9 atoms, 648 k-points): 38 s on 4 vCPUs (Intel Xeon)."]}}